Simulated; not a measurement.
{"material": "amorphous Zr₀.₈Al₀.₂O₁.₉ on GaN", "family": "amorphous insulators on GaN and silicon carbide", "design": {"channel": "GaN", "host": "Zr", "guest": "Al", "share": 0.2, "nitrogen": 0}, "what": "one cell of amorphous Zr₀.₈Al₀.₂O₁.₉", "formula": "Al8Zr32O76", "method": "Quenched from the melt with the learned potential PET-MAD, which also gave the vibrations, and relaxed with its cell in r²SCAN (our DFT code). The gap with vibrations is from one snapshot, so its difference from the gap at rest is noisy. A gap is at Γ. It passes over one filled level for every 20 anions, and up to as many empty ones that are spread over fewer than ten atoms. The optical permittivity is from r²SCAN in VASP.", "check_against_measurements": {"summary": "Barriers for holes were compared with 18 photoemission values from three groups, mostly of simple oxides on GaN. A change of insulator within one group's values was 0.63 eV off, against 1.03 eV for predicting no change, but among the metal oxides alone it was hardly better than predicting no change. Barriers for electrons failed the same check (1.6 eV off, no better than no change), and oxynitrides, the interface's own dipole and the other properties are unchecked.", "properties": {"barrier for holes": {"bar": "missed, with an error in a change of 0.63 eV, where 0.5 was allowed and predicting no change gives 1.03", "least_change_taken_as_resolved": "0.65 eV"}}, "failed": {"barrier for electrons": "an error in a change of 1.63 eV, against a bar of 0.50 and 1.60 for predicting no change"}}, "known_limit": "Against 12 measured cases on GaN and SiC, ten of this method's conduction edges were within about 0.8 eV, as often high as low. MgO's was about 3 eV too low, and that of an oxide of Al and Ti 1.5 eV too high. So a change in the barrier for electrons between insulators was no better than predicting none.", "caveats": ["By our own rule, a cell is partly crystallised if its cations' strongest Bragg peak is over half a perfect crystal's. Glassy ones have 0.15 to 0.4 of it, and some lie between.", "The hybrid's gaps of these glasses can miss those of real films by about 2 eV either way. Silica's is 9.9 eV against a measured 8.9 (Afanas'ev and Stesmans, 2000), and MgO's barriers on GaN are 2.3 eV for holes and 0.1 for electrons, against a measured 1.2 and 2.8 (Supardan and colleagues, 2019)."], "quench_ps": 13.8, "partly_crystallised": false, "density_g_cm3": 4.829, "optical_permittivity_zz": 4.142, "gap_ev": {"r2scan": 4.253, "hse06": 5.356, "dielectric_dependent_pbe0": 6.04, "dielectric_dependent_pbe0_with_vibrations": 5.628}, "cations": {"Al": {"anions_around": 4.125, "median_bond_angstrom": 1.776}, "Zr": {"anions_around": 6.531, "median_bond_angstrom": 2.135}}, "largest_force_left_ev_angstrom": 0.045, "structure_from_learned_potential": {"lattice_angstrom": [[11.43, 0.0, 0.0], [0.0, 11.43, 0.0], [0.0, 0.0, 11.43]], "sites_fractional": [["O", 0.7398, 0.0847, 0.9382], ["Al", 0.0307, 0.6009, 0.7989], ["O", 0.9267, 0.0437, 0.8424], ["O", 0.4599, 0.8926, 0.245], ["Zr", 0.9592, 0.786, 0.9953], ["O", 0.2405, 0.5603, 0.6197], ["Zr", 0.5893, 0.7644, 0.321], ["O", 0.0039, 0.4085, 0.5636], ["Zr", 0.7761, 0.9372, 0.8252], ["O", 0.6004, 0.2295, 0.5813], ["O", 0.8976, 0.7983, 0.8285], ["Zr", 0.0549, 0.3384, 0.949], ["O", 0.1034, 0.1466, 0.9533], ["Zr", 0.6629, 0.05, 0.5463], ["O", 0.6578, 0.814, 0.8854], ["O", 0.4502, 0.7349, 0.423], ["Zr", 0.1921, 0.6584, 0.0667], ["Zr", 0.2795, 0.4254, 0.7617], ["O", 0.3132, 0.7483, 0.9871], ["Zr", 0.1409, 0.9443, 0.1889], ["O", 0.8853, 0.5542, 0.7787], ["O", 0.6797, 0.6719, 0.1973], ["O", 0.8287, 0.9083, 0.0224], ["O", 0.3579, 0.285, 0.1565], ["O", 0.1705, 0.4, 0.3273], ["Zr", 0.853, 0.9697, 0.3377], ["O", 0.1995, 0.3194, 0.626], ["O", 0.8712, 0.6063, 0.5437], ["Zr", 0.4636, 0.7017, 0.8825], ["O", 0.6996, 0.8956, 0.252], ["O", 0.8212, 0.1018, 0.1893], ["Zr", 0.8446, 0.5409, 0.1226], ["O", 0.3145, 0.8553, 0.5608], ["O", 0.1342, 0.2961, 0.1248], ["O", 0.262, 0.5176, 0.1221], ["O", 0.2735, 0.0092, 0.0942], ["O", 0.1201, 0.6385, 0.4369], ["Zr", 0.06, 0.2301, 0.2887], ["Zr", 0.5817, 0.0404, 0.2534], ["O", 0.7517, 0.3982, 0.1424], ["O", 0.1552, 0.2004, 0.4352], ["Zr", 0.6836, 0.8031, 0.0716], ["Zr", 0.0124, 0.7109, 0.3027], ["O", 0.0646, 0.9278, 0.0018], ["Al", 0.5261, 0.1976, 0.7175], ["Al", 0.5094, 0.3149, 0.1546], ["Zr", 0.8929, 0.7802, 0.5743], ["O", 0.0582, 0.8579, 0.523], ["O", 0.5879, 0.9753, 0.0707], ["O", 0.9666, 0.4646, 0.0285], ["O", 0.4373, 0.3246, 0.7398], ["Al", 0.7879, 0.569, 0.4193], ["O", 0.3982, 0.5331, 0.8394], ["O", 0.2169, 0.9641, 0.3508], ["Zr", 0.9225, 0.0771, 0.0346], ["Al", 0.2433, 0.3851, 0.1892], ["O", 0.3791, 0.3118, 0.4646], ["O", 0.8919, 0.2419, 0.9829], ["O", 0.2477, 0.3228, 0.9082], ["O", 0.5989, 0.2186, 0.8542], ["Al", 0.5961, 0.1213, 0.9875], ["Zr", 0.7572, 0.2635, 0.2476], ["O", 0.7477, 0.8037, 0.6757], ["Zr", 0.5555, 0.4167, 0.8612], ["Zr", 0.4177, 0.9168, 0.0408], ["O", 0.6715, 0.6691, 0.4417], ["O", 0.88, 0.7851, 0.3952], ["O", 0.6027, 0.1881, 0.1359], ["O", 0.8555, 0.2635, 0.6349], ["O", 0.7353, 0.0679, 0.7104], ["O", 0.5024, 0.0505, 0.6729], ["O", 0.0844, 0.6803, 0.92], ["O", 0.2946, 0.0721, 0.5585], ["Zr", 0.7473, 0.666, 0.8076], ["Zr", 0.1191, 0.0257, 0.5008], ["O", 0.2755, 0.0794, 0.8215], ["O", 0.7033, 0.1156, 0.3755], ["O", 0.0, 0.6637, 0.1308], ["O", 0.5778, 0.3408, 0.2937], ["O", 0.9889, 0.0721, 0.388], ["Zr", 0.1048, 0.0252, 0.8148], ["O", 0.8865, 0.5705, 0.2994], ["Zr", 0.5413, 0.6579, 0.5722], ["Al", 0.278, 0.2225, 0.5265], ["O", 0.5745, 0.9221, 0.4546], ["Zr", 0.817, 0.4439, 0.6375], ["O", 0.05, 0.0955, 0.1716], ["Zr", 0.3571, 0.9526, 0.718], ["O", 0.1827, 0.8856, 0.7349], ["O", 0.4636, 0.7401, 0.7079], ["O", 0.8045, 0.6725, 0.0018], ["O", 0.4864, 0.5047, 0.5356], ["Zr", 0.1828, 0.7368, 0.5892], ["O", 0.9872, 0.2901, 0.7946], ["O", 0.6734, 0.5739, 0.671], ["Zr", 0.1505, 0.4662, 0.4929], ["O", 0.8148, 0.9575, 0.5124], ["O", 0.9735, 0.8773, 0.2269], ["O", 0.1768, 0.7659, 0.2095], ["O", 0.0399, 0.6941, 0.676], ["Zr", 0.8067, 0.2173, 0.8121], ["O", 0.5273, 0.3862, 0.0215], ["O", 0.5147, 0.7607, 0.0527], ["Al", 0.0193, 0.2683, 0.6454], ["O", 0.6077, 0.5888, 0.894], ["O", 0.1195, 0.4773, 0.8216], ["Zr", 0.2797, 0.1775, 0.0025], ["O", 0.7307, 0.4331, 0.4716], ["O", 0.0661, 0.113, 0.6516], ["O", 0.9119, 0.3058, 0.311], ["Zr", 0.5442, 0.3567, 0.4679], ["O", 0.4396, 0.1064, 0.986], ["O", 0.4299, 0.8924, 0.8685], ["Zr", 0.3881, 0.9346, 0.4128], ["O", 0.7279, 0.3804, 0.7877], ["O", 0.452, 0.0894, 0.3549]]}, "structure_after_r2scan": {"lattice_angstrom": [[11.722, 0.271, -0.009], [0.271, 11.352, -0.114], [-0.009, -0.114, 11.251]], "sites_fractional": [["O", 0.7401, 0.0864, 0.9455], ["Al", 0.0256, 0.5863, 0.795], ["O", 0.9293, 0.0405, 0.8455], ["O", 0.4739, 0.8678, 0.2385], ["Zr", 0.9589, 0.779, 0.9886], ["O", 0.2358, 0.5648, 0.6308], ["Zr", 0.6114, 0.7794, 0.3296], ["O", 0.0022, 0.3816, 0.5715], ["Zr", 0.7837, 0.9394, 0.8217], ["O", 0.5972, 0.2422, 0.6061], ["O", 0.9013, 0.7926, 0.8191], ["Zr", 0.0533, 0.3286, 0.9397], ["O", 0.1047, 0.1436, 0.9542], ["Zr", 0.6587, 0.0721, 0.5487], ["O", 0.6707, 0.8263, 0.8809], ["O", 0.4714, 0.7594, 0.4394], ["Zr", 0.194, 0.654, 0.0622], ["Zr", 0.2793, 0.4252, 0.7625], ["O", 0.316, 0.7483, 0.0001], ["Zr", 0.1419, 0.9363, 0.178], ["O", 0.8816, 0.55, 0.7764], ["O", 0.6901, 0.6856, 0.195], ["O", 0.8346, 0.9076, 0.0268], ["O", 0.362, 0.2933, 0.155], ["O", 0.1704, 0.3971, 0.3438], ["Zr", 0.867, 0.9744, 0.3334], ["O", 0.2371, 0.338, 0.6043], ["O", 0.8747, 0.5886, 0.5391], ["Zr", 0.4505, 0.7061, 0.8794], ["O", 0.7089, 0.9076, 0.257], ["O", 0.8137, 0.1081, 0.2094], ["Zr", 0.8494, 0.5419, 0.1188], ["O", 0.2885, 0.8637, 0.5401], ["O", 0.1448, 0.2816, 0.1367], ["O", 0.2485, 0.5118, 0.1313], ["O", 0.2704, 0.0069, 0.0873], ["O", 0.1152, 0.6405, 0.4409], ["Zr", 0.0609, 0.2229, 0.2952], ["Zr", 0.5822, 0.0544, 0.2605], ["O", 0.7564, 0.4081, 0.1483], ["O", 0.1634, 0.1901, 0.4365], ["Zr", 0.6863, 0.8125, 0.0696], ["Zr", 0.0147, 0.7056, 0.3025], ["O", 0.0672, 0.915, 0.9975], ["Al", 0.5209, 0.198, 0.7335], ["Al", 0.5069, 0.3316, 0.156], ["Zr", 0.9027, 0.7629, 0.5794], ["O", 0.052, 0.8627, 0.5448], ["O", 0.591, 0.9835, 0.0767], ["O", 0.9706, 0.4572, 0.0264], ["O", 0.4322, 0.3251, 0.7583], ["Al", 0.7917, 0.5563, 0.4132], ["O", 0.3886, 0.5385, 0.8434], ["O", 0.219, 0.9616, 0.3382], ["Zr", 0.9151, 0.0778, 0.0398], ["Al", 0.2405, 0.381, 0.2026], ["O", 0.4055, 0.2791, 0.4413], ["O", 0.8885, 0.2401, 0.9882], ["O", 0.2414, 0.3176, 0.9102], ["O", 0.5992, 0.2262, 0.8667], ["Al", 0.596, 0.1267, 0.9956], ["Zr", 0.753, 0.2827, 0.2652], ["O", 0.7541, 0.8022, 0.666], ["Zr", 0.551, 0.4245, 0.8642], ["Zr", 0.4254, 0.9236, 0.0472], ["O", 0.6716, 0.6531, 0.4373], ["O", 0.8847, 0.7858, 0.4021], ["O", 0.6026, 0.2027, 0.1399], ["O", 0.8375, 0.249, 0.6311], ["O", 0.7307, 0.0705, 0.7161], ["O", 0.5026, 0.052, 0.6848], ["O", 0.0863, 0.6674, 0.9131], ["O", 0.3112, 0.0709, 0.5499], ["Zr", 0.7444, 0.669, 0.8034], ["Zr", 0.137, 0.0148, 0.5006], ["O", 0.2719, 0.0718, 0.8137], ["O", 0.6563, 0.1729, 0.3865], ["O", 0.0005, 0.6611, 0.1252], ["O", 0.5734, 0.3767, 0.288], ["O", 0.9988, 0.0693, 0.3982], ["Zr", 0.1091, 0.0155, 0.8233], ["O", 0.8908, 0.5702, 0.2961], ["Zr", 0.5405, 0.65, 0.5697], ["Al", 0.2917, 0.2214, 0.509], ["O", 0.5674, 0.961, 0.4384], ["Zr", 0.8145, 0.4365, 0.6372], ["O", 0.0391, 0.0875, 0.1737], ["Zr", 0.3614, 0.952, 0.7113], ["O", 0.195, 0.8676, 0.7459], ["O", 0.4502, 0.7462, 0.6978], ["O", 0.806, 0.6723, 0.9937], ["O", 0.4818, 0.499, 0.5366], ["Zr", 0.183, 0.7403, 0.6045], ["O", 0.9677, 0.2843, 0.7923], ["O", 0.6788, 0.5713, 0.6617], ["Zr", 0.1366, 0.4669, 0.5082], ["O", 0.8004, 0.9866, 0.4947], ["O", 0.9816, 0.8726, 0.2304], ["O", 0.1737, 0.7582, 0.2094], ["O", 0.0373, 0.6747, 0.6703], ["Zr", 0.7958, 0.2188, 0.8207], ["O", 0.5256, 0.4098, 0.0276], ["O", 0.5261, 0.7667, 0.0343], ["Al", 0.9898, 0.2416, 0.6428], ["O", 0.5998, 0.5991, 0.8758], ["O", 0.1095, 0.4571, 0.8095], ["Zr", 0.2805, 0.1809, 0.0145], ["O", 0.7417, 0.4165, 0.4559], ["O", 0.0724, 0.1058, 0.6549], ["O", 0.9154, 0.3049, 0.3113], ["Zr", 0.5486, 0.3492, 0.4629], ["O", 0.4407, 0.1108, 0.9884], ["O", 0.4238, 0.8936, 0.8709], ["Zr", 0.3886, 0.9304, 0.3975], ["O", 0.7242, 0.3846, 0.7933], ["O", 0.4236, 0.0771, 0.2983]]}, "run_times": ["r²SCAN and HSE06 on the channel's crystal in our DFT code (4 atoms): 11 s on 16 vCPUs (Intel Xeon).", "melt, quench and vibrations of the glass with PET-MAD, 6 runs (116 atoms): 927 to 3,151 s each on 4 vCPUs (AMD EPYC, Intel Xeon).", "r²SCAN relaxation of the glass in our DFT code, 6 runs (116 atoms): 116 to 660 s each on 16 vCPUs (AMD EPYC, Intel Xeon).", "levels of the glass in our DFT code, once with HSE06 and twice with dielectric-dependent PBE0, 6 runs (116 atoms): 345 to 671 s each on 16 vCPUs (AMD EPYC, Intel Xeon).", "melt and quench of the insulator on the channel with PET-MAD, 10 runs (293 atoms): 1,340 to 3,391 s each on 16 vCPUs (AMD EPYC, Intel Xeon).", "r²SCAN relaxation of the stack in our DFT code, 10 runs (383 atoms): 387 to 665 s each on 16 vCPUs (AMD EPYC, Intel Xeon)."]}